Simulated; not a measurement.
{"formula": "CoH10As4O16", "space_group": "P-1", "property": "Bader charges", "method": {"name": "r²SCAN+U+rVV10 (U = 2.3 eV on Co), with Bader's analysis of the density", "program": "our DFT code", "known_error": "In our tests on over 100 crystals, our DFT code's and VASP's mean charges of an element differed by 0.01 e in the median, and by about 0.3 e at most, in perchlorates, where our DFT code's match a calculation with all the electrons."}, "notes": ["Sites are numbered by element in the order of the structure's list, and are given only where an element's atoms differ by 0.05 e or more.", "A Bader charge is not an oxidation state: in a salt it's usually smaller, and in an alloy it also counts how the atoms share the space.", "Our own script averages the atoms' charges, and gives any maximum of the density on a bond between two like atoms of a non-metal or metalloid to those atoms.", "The remaining notes are on the crystal's structure and ground state.", "In our tests on oxides, the gap in r²SCAN with a U missed measured ones by 0.5 eV on average, and was about as often too wide as too narrow.", "r²SCAN+U+rVV10 can choose the wrong magnetic order, or give one to a crystal that really has none."], "values": {"mean_charges_e": {"Co": 1.5, "H": 0.66, "As": 2.85, "O": -1.22}, "charges_of_unlike_sites_e": {"O1": -1.18, "O2": -1.23, "O3": -1.23, "O4": -1.22, "O5": -1.2, "O6": -1.23, "O7": -1.2, "O8": -1.24}, "mean_basin_volumes_Å3": {"Co": 9.2, "H": 1.5, "As": 7.8, "O": 16.3}}, "structure": {"cell": {"a": 5.445, "b": 7.295, "c": 8.205, "alpha": 99.9, "beta": 98.53, "gamma": 92.49}, "sites": [["Co", "1a", 0, 0, 0], ["H", "2i", 0.0085, 0.3627, 0.2401], ["H", "2i", 0.2164, 0.1377, 0.5627], ["H", "2i", 0.3509, 0.3249, 0.9562], ["H", "2i", 0.3832, 0.9036, 0.2648], ["H", "2i", 0.4144, 0.4188, 0.3588], ["As", "2i", 0.0407, 0.3251, 0.7453], ["As", "2i", 0.4221, 0.8313, 0.777], ["O", "2i", 0.0924, 0.2299, 0.5476], ["O", "2i", 0.135, 0.817, 0.823], ["O", "2i", 0.1203, 0.4858, 0.2807], ["O", "2i", 0.1197, 0.8261, 0.1744], ["O", "2i", 0.3155, 0.4082, 0.8705], ["O", "2i", 0.3458, 0.1622, 0.0646], ["O", "2i", 0.4322, 0.6456, 0.6182], ["O", "2i", 0.4494, 0.0266, 0.6868]], "relaxed_in": "r²SCAN+U+rVV10 (U = 2.3 eV on Co)", "starting_structure": "a calculated one from the Open Quantum Materials Database"}, "ground_state": {"method": "r²SCAN+U+rVV10", "program": "our DFT code", "energy_above_hull_meV_per_atom": 16, "magnetic_order": "antiferromagnetic"}, "run_times": {"this_property": ["Our DFT code, r²SCAN+U+rVV10 single point with Bader charges (62 atoms, 72 k-points, spin-polarised): 5.2 min on 16 vCPUs (Intel Xeon)."]}}